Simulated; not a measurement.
{"film": "amorphous Ga–Zn oxide (Ga:Zn = 1:1)", "defect": "two H in an oxygen vacancy", "method": "Plane-wave PAW DFT in VASP 6.6.1, with the potentials In_d, Ga_d_GW, Zn, O and H, at 450 eV, in a periodic amorphous cell of about 72 metal atoms, made self-consistent at the one k-point (¼, ¼, ¼). Each run begins with a rough one in PBEsol, which in a charged cell gives a BRMIX warning, as it starts from neutral atoms. Every run is a single point at a structure that r²SCAN relaxed in our DFT code, in a cell that a learned potential had quenched. A defect's structure is a minimum from a search about one site. It needn't be the lowest there, nor its charge the stable one. The cell has one defect for about 100 O, and a uniform background cancels any charge. Its O are matched to the perfect film's by the least movement, which also names any vacant site, and a distance from the defect is from the nearest of that site and its H. r²SCAN and LAK are meta-GGAs, and HSE06 is a screened hybrid. A hyperfine coupling, as ESR or ENDOR sees it, is between the cell's one unpaired electron and a nucleus, with the atoms at rest, scalar relativity and no spin–orbit coupling. It has an isotropic (Fermi contact) part and a dipolar one, and its principal values include both. The core's polarisation is included for O, and left out for the metals. The nuclear g-factors are 5.586 for ¹H, −0.758 for ¹⁷O, 1.231 for ¹¹⁵In, 1.344 for ⁶⁹Ga and 0.350 for ⁶⁷Zn, from PySCF's table. An atom's spin is that within its own sphere, so the atoms' spins add up to less than one, and H's small sphere holds only about 37% of a neutral H atom's. The spread is the share of the atoms over which the spin lies, by the participation ratio of their spins' sizes. The pattern's standard deviation is that in field of all the ESR lines together, resolved splittings included, from the couplings of all the cell's In, Ga and H, taken as those isotopes, over all directions, at a g of 2 and in a much greater field. It isn't one line's width, and where one nucleus gives most of it, ESR may see separate lines. In, Ga and Zn count as bonded to O within 2.65, 2.35 and 2.5 Å, and to H within 2.45, 2.2 and 2.25, and H to O within 1.3.", "film's_making": "The film is modelled by 8 cubic, periodic and stoichiometric cells of 162 atoms, with no surface and no hydrogen of their own. A learned potential cooled each from a melt, at 10 K/ps from 1,900 to 700 K, at no pressure. r²SCAN relaxed the cells to zero pressure, though a cube keeps a shear stress of about 1 GPa, and aged them: it put a vacancy (neutral, and +2) or a proton at each O, or a hydride beside each metal atom, relaxed, undid that and relaxed again, and kept any form that was over 0.04 eV lower with no O–O or metal–metal bond. A wider search can still find lower ones. A sputtered or ALD film isn't made so, and its structure may differ.", "known_errors": "Such a form is almost never the stable one, and many sites have none. Of about 2,100, 99% lay over the mean of the two neighbouring charges in HSE06, and a neutral H atom by 1.7 to 3.2 eV. In eight small radicals in r²SCAN, each element's largest principal values were on average within 3% of those of PySCF with all electrons. In another, whose spin lies in a p orbital of O, r²SCAN's isotropic part there was 50% too large, and HSE06's 4%. At a Zn with spin in its d shell, the core's term that is left out can exceed the isotropic coupling. In six defects' cells in r²SCAN, four k-points moved the largest isotropic coupling by at most 3%, though in three the gap closed, so a larger cell, which wasn't tried, might not hold the electron so. LAK's and HSE06's values are at r²SCAN's structure, and would differ at their own. No second code has repeated a film.", "lab_check": "Against the largest principal values at ten nuclei, of interstitial Zn in ZnSe, H in CaF₂, muonium in MgO and the radicals ZnH, GaO and InO, HSE06's median miss was 5%, with eight within 30%, which passes our bars of 15% and three quarters. r²SCAN's was 5%, and LAK's 6%. But the only Ga and In among them, in GaO and InO, were 46 and 68% too small in HSE06, 30 and 44% in r²SCAN, and 10 and 12% in LAK. We found no measured coupling of a vacancy, or in a film.", "series": "Hyperfine couplings: pairs of H in oxygen vacancies in amorphous Ga–Zn oxide (Ga:Zn = 1:1)", "cell": {"name": "cell 1, site 138", "atoms_with_no_defect": "Ga36 Zn36 O90", "side_Å": 12.61, "film's_density_g/cm³": 5.17}, "charge": "+1", "hydrogen_is": "H₂", "metals_about_the_vacant_site_in_the_perfect_film": "Ga2Zn2", "atoms_within_4_Å_of_the_defect_or_described_below,_by_their_numbers_in_this_cell,_xyz_in_Å": "the vacant site: -0.52 0.82 0.91; H 161: 0.00 0.00 0.00; H 162: 0.52 -0.15 -0.54; Ga 13: -2.05 1.26 2.00; Zn 63: -1.18 -1.11 -1.24; O 98: 2.83 0.38 -0.40; Zn 65: -0.06 -0.30 2.98; O 75: 1.63 -1.52 -2.46; O 74: -1.78 -1.91 0.36; O 123: 1.36 2.77 0.94; O 117: -3.30 0.86 0.81; Ga 1: 3.12 -1.20 -1.36; O 114: -1.69 0.25 -2.48; O 126: 0.63 2.33 -2.24; Zn 39: 2.41 1.06 1.56; Zn 64: 2.54 1.62 -1.92; O 136: -1.80 0.35 3.61; Ga 23: 0.47 3.31 -0.56; O 100: -1.99 3.02 2.54; O 87: -1.33 3.40 -0.69; O 99: 1.56 0.71 3.33; O 135: 0.49 -2.10 2.48; O 80: 2.90 -2.63 -0.22; Ga 14: -0.64 1.52 -3.36; Zn 37: 2.33 -2.23 1.64; O 73: -1.13 -2.78 -2.30; Zn 43: -0.76 -3.24 1.34; Zn 70: -2.25 4.09 0.89; Ga 12: 0.47 -2.80 -3.16; Ga 0: -2.95 -0.41 4.84; Ga 18: -4.39 2.08 0.01", "electrons": "one more than O²⁻, OH⁻, H⁻ and H₂ need", "energy_over_the_mean_of_the_two_neighbouring_charges'_forms_in_HSE06_in_dft,_which_is_positive_if_this_form_is_never_the_stable_one_eV": 1.51, "spin's_spread": {"r²SCAN": 0.048, "LAK": 0.048, "HSE06": 0.04}, "atom_with_the_most_spin_in_its_sphere": {"r²SCAN": "Ga 13", "LAK": "Ga 13", "HSE06": "Ga 13"}, "nuclei,_which_are_any_H_and_the_atoms_with_the_most_spin_or_contact_density": [{"nucleus": "¹H of atom 162", "neighbours_(and_how_many_O_each_metal_has)": "Zn at 2.08 Å (3 O); nearest O at 2.37 and 2.62 Å; H at 0.764 Å", "spin_in_s,_p_and_d": {"r²SCAN": "0.013 0.000 0.000", "LAK": "0.014 0.000 0.000", "HSE06": "0.013 0.000 0.000"}, "isotropic_coupling_MHz": {"r²SCAN": 52.8, "LAK": 58.7, "HSE06": 52.1}, "principal_values_MHz": {"r²SCAN": [51.2, 51.8, 55.4], "LAK": [57.2, 57.8, 61.1], "HSE06": [50.3, 50.9, 55.2]}}, {"nucleus": "¹H of atom 161", "neighbours_(and_how_many_O_each_metal_has)": "Zn at 2.05 Å (3 O); nearest O at 2.64 and 2.89 Å; H at 0.764 Å", "spin_in_s,_p_and_d": {"r²SCAN": "-0.002 0.002 0.000", "LAK": "-0.003 0.002 0.000", "HSE06": "-0.003 0.003 0.000"}, "isotropic_coupling_MHz": {"r²SCAN": -10.1, "LAK": -11.6, "HSE06": -11.9}, "principal_values_MHz": {"r²SCAN": [3.1, -16.5, -17.1], "LAK": [2.5, -18.3, -18.9], "HSE06": [2.8, -18.9, -19.5]}}, {"nucleus": "⁶⁹Ga of atom 13", "neighbours": "O at 1.78, 1.84 and 1.87 Å; nearest metal Zn at 2.71 Å", "from_the_defect_Å": 1.93, "in_the_perfect_film": "O at 1.81, 1.81, 1.84 and 1.96 Å; nearest metal Zn at 2.79 Å", "moved_from_there_Å": 0.14, "spin_in_s,_p_and_d": {"r²SCAN": "0.068 0.078 0.014", "LAK": "0.070 0.077 0.013", "HSE06": "0.073 0.084 0.016"}, "isotropic_coupling_MHz": {"r²SCAN": 1327, "LAK": 1367, "HSE06": 1388}, "principal_values_MHz": {"r²SCAN": [1269, 1275, 1436], "LAK": [1305, 1311, 1485], "HSE06": [1326, 1332, 1505]}}, {"nucleus": "¹⁷O of atom 136", "neighbours_(and_how_many_O_each_metal_has)": "Ga at 1.84 Å (4 O), Ga at 1.87 Å (3 O), Zn at 1.96 Å (3 O)", "from_the_defect_Å": 3.02, "in_the_perfect_film": "Ga at 1.84 Å (4 O), Ga at 1.85 Å (4 O), Zn at 1.98 Å (4 O)", "moved_from_there_Å": 0.22, "spin_in_s,_p_and_d": {"r²SCAN": "0.017 0.051 0.000", "LAK": "0.016 0.055 0.000", "HSE06": "0.018 0.052 0.000"}, "isotropic_coupling_MHz": {"r²SCAN": -157, "LAK": -153, "HSE06": -163}, "principal_values_MHz": {"r²SCAN": [-147, -147, -177], "LAK": [-143, -143, -173], "HSE06": [-152, -152, -185]}}, {"nucleus": "⁶⁷Zn of atom 65", "neighbours": "O at 1.94, 1.95 and 1.96 Å; nearest metal Ga at 2.71 Å", "from_the_defect_Å": 2.39, "in_the_perfect_film": "O at 1.94, 1.94, 1.98 and 2.21 Å; nearest metal Ga at 2.79 Å", "moved_from_there_Å": 0.22, "spin_in_s,_p_and_d": {"r²SCAN": "0.027 0.024 0.014", "LAK": "0.025 0.024 0.014", "HSE06": "0.030 0.027 0.013"}, "isotropic_coupling_MHz": {"r²SCAN": 126, "LAK": 113, "HSE06": 131}, "principal_values_MHz": {"r²SCAN": [119, 121, 139], "LAK": [105, 107, 126], "HSE06": [123, 125, 144]}}, {"nucleus": "¹⁷O of atom 117", "neighbours_(and_how_many_O_each_metal_has)": "Ga at 1.78 Å (3 O), Ga at 1.82 Å (4 O)", "from_the_defect_Å": 2.78, "in_the_perfect_film": "Ga at 1.81 Å (4 O), Ga at 1.84 Å (4 O), Zn at 2.16 Å (4 O)", "moved_from_there_Å": 0.25, "spin_in_s,_p_and_d": {"r²SCAN": "0.005 0.046 0.000", "LAK": "0.006 0.051 0.000", "HSE06": "0.006 0.046 0.000"}, "isotropic_coupling_MHz": {"r²SCAN": -49.4, "LAK": -52.4, "HSE06": -49.1}, "principal_values_MHz": {"r²SCAN": [-39.3, -39.9, -68.9], "LAK": [-42.3, -43.1, -71.8], "HSE06": [-39.2, -39.4, -68.7]}}, {"nucleus": "⁶⁹Ga of atom 0", "neighbours": "O at 1.84, 1.84, 1.84 and 1.86 Å; nearest metal Zn at 3.08 Å", "from_the_defect_Å": 4.78, "in_the_perfect_film": "O at 1.84, 1.85, 1.85 and 1.87 Å; nearest metal Ga at 3.14 Å", "moved_from_there_Å": 0.14, "spin_in_s,_p_and_d": {"r²SCAN": "0.014 0.009 0.001", "LAK": "0.013 0.009 0.001", "HSE06": "0.013 0.010 0.001"}, "isotropic_coupling_MHz": {"r²SCAN": 283, "LAK": 255, "HSE06": 250}, "principal_values_MHz": {"r²SCAN": [276, 276, 296], "LAK": [248, 248, 269], "HSE06": [243, 243, 264]}}, {"nucleus": "⁶⁹Ga of atom 18", "neighbours": "O at 1.82, 1.82, 1.85 and 1.90 Å; nearest metal Zn at 3.07 Å", "from_the_defect_Å": 4.17, "in_the_perfect_film": "O at 1.81, 1.84, 1.85 and 1.89 Å; nearest metal Ga at 3.01 Å", "moved_from_there_Å": 0.16, "spin_in_s,_p_and_d": {"r²SCAN": "0.003 0.002 0.001", "LAK": "0.003 0.002 0.001", "HSE06": "0.003 0.002 0.001"}, "isotropic_coupling_MHz": {"r²SCAN": 62.4, "LAK": 57.1, "HSE06": 55.5}, "principal_values_MHz": {"r²SCAN": [60.4, 60.5, 66.3], "LAK": [54.8, 54.9, 61.4], "HSE06": [53.4, 53.6, 59.6]}}], "ESR_pattern's_standard_deviation_mT": {"whole": {"r²SCAN": 54.5, "LAK": 55.8, "HSE06": 56.5}, "without_the_nucleus_that_adds_most": {"r²SCAN": 12.1, "LAK": 10.9, "HSE06": 10.6}}, "run_times": ["r²SCAN single point with spin, and hyperfine couplings, in VASP (163 atoms): 1,942 s on 16 vCPUs (AMD EPYC).", "LAK single point with spin, and hyperfine couplings, in VASP (163 atoms): 1,279 s on 16 vCPUs (Intel Xeon).", "HSE06 single point with spin, and hyperfine couplings, in VASP (163 atoms): 4,966 s on 32 vCPUs (AMD EPYC)."]}